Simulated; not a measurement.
{"formula": "Ir5CuGa6", "space_group": "P2/m", "property": "plasma frequency and Fermi velocity", "method": {"name": "r²SCAN", "program": "The DFT code and BoltzTraP2 26.3.1", "known_error": "In our tests on 28 metals, its plasma frequencies missed the measured ones by 13% in the median and were mostly too high, most of all in the magnets Fe and FeSn, at 1.7 and 2.6 times the measured."}, "notes": ["BoltzTraP2 interpolated the bands from 940 irreducible k-points. The sums over the Fermi surface are at 300 K, without spin–orbit coupling. The plasma frequency is Drude's, unscreened. All electrons are taken to have one mean free path λ, which isn't calculated. Correlations that make electrons heavier are left out."], "structure": {"cell": {"a": 4.43, "b": 5.735, "c": 6.666, "beta": 99.53}, "sites": [["Ir", "1a", 0, 0, 0], ["Ir", "2m", 0.3675, 0, 0.6861], ["Ir", "2n", 0.3074, 0.5, 0.6736], ["Cu", "1b", 0, 0.5, 0], ["Ga", "2j", 0.5, 0.2561, 0], ["Ga", "4o", 0.1669, 0.243, 0.342]], "relaxed_in": "r²SCAN", "starting_structure": "a calculated one from the Alexandria database"}, "values": {"plasma_frequency_eV": 4.73, "rms_fermi_velocity_1e5_m_per_s": 6.93, "resistivity_times_mean_free_path_1e-16_ohm_m2": 16.3, "lowest_plasma_frequency_eV": 3.65, "highest_plasma_frequency_eV": 6.2, "resistivity_times_mean_free_path_along_best_axis_1e-16_ohm_m2": 10.1, "resistivity_times_mean_free_path_along_worst_axis_1e-16_ohm_m2": 23.8}, "ground_state": {"method": "r²SCAN", "program": "dft", "energy_above_hull_meV_per_atom": 75, "magnetic_order": "none"}, "notes_on_the_results": {"notes": ["The plasma frequency is 6.20 eV at 8° from the normal to the bc plane, 3.92 at 8° from c and 3.65 along b, with a root mean square of 4.73. On their own k-mesh, these sums have 0.25 states per eV and atom at the Fermi level.", "The resistivity times λ is 10.1 × 10⁻¹⁶ Ω m² at 9° from the normal to the bc plane, 23.3 at 9° from c and 23.8 along b, with a harmonic mean of 16.3."]}, "run_times": {"this_property": ["r²SCAN single point with band energies, 5 runs (12 atoms, 270 k-points): from 15 s (bands at 364 k-points) to 34 s (bands at 320 k-points) on 16 vCPUs, summing to 2.0 min.", "BoltzTraP2, band interpolation and Boltzmann transport, 3 runs (12 atoms, 6 bands): from 6 s (138 irreducible k-points) to 9 s (940 irreducible k-points) on 4 vCPUs (Intel Xeon), summing to 22 s.", "Together these used 33 vCPU-minutes."]}}